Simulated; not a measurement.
{"formula": "Sm4N2S3", "space_group": "C2/m", "property": "Seebeck coefficient against doping and temperature", "of": {"carriers": "electrons"}, "method": {"name": "Boltzmann equation at a constant relaxation time, on r²SCAN's bands with spin–orbit coupling", "program": "VASP 6.6.1 and BoltzTraP2 26.3.1", "known_error": "In our only tests with gaps over 1 eV in r²SCAN, on three oxides and TiCoSb, whose gaps reach 2.2 eV, it fell short of all 14 measured coefficients, typically by a third."}, "notes": ["The bands are VASP's, with its own PAW files, since our DFT code can't give spin–orbit coupling with the PAW files that we made to hold 4f in the core. So their gap without the coupling can differ from the ground state's.", "BoltzTraP2 interpolated the bands from 409 k-points that symmetry leaves distinct, and misses further points near the edges by about 1 meV.", "Each mass is that of one parabolic band with as many electrons and the same conductivity or Seebeck coefficient.", "While one sign of carrier conducts, the coefficient depends on how the relaxation time changes with energy, and not on its length. The second set of values has scattering in proportion to the density of states, which in doped crystals missed measurements by more, nearly always falling short, and sometimes had the wrong sign.", "The highest power factor is sought among the dopings of 10¹⁷ to 10²¹ per cm³ that give the coefficient the carriers' own sign, and leave the Fermi level within 0.5 eV of the gap.", "Doping only moves the Fermi level in the static crystal's bands, which is crude at 10²¹ per cm³. Phonon drag and polarons are left out, and whether the crystal can be so doped or so heated isn't calculated.", "The remaining notes are on the crystal's structure and ground state.", "Sm is calculated as trivalent, with its 4f electrons held in the core, so their moment and levels are left out. Its PAW file is pslibrary's, regenerated with an added f projector that was set by agreement with VASP.", "Sm's empty 4f level may really lie below the conduction band, and narrow the gap.", "The gap in r²SCAN is typically 20 to 30% too narrow, by our tests."], "caution": "Some of these results are doubtful; see the notes after them.", "structure": {"cell": {"a": 13.246, "b": 3.927, "c": 10.137, "beta": 128.82}, "sites": [["Sm", "4i", 0.2439, 0, 0.3529], ["Sm", "4i", 0.4367, 0, 0.1441], ["N", "4i", 0.3543, 0, 0.6397], ["S", "2a", 0, 0, 0], ["S", "4i", 0.1698, 0, 0.781]], "relaxed_in": "r²SCAN", "starting_structure": "a measured one from the Crystallography Open Database"}, "values": {"net_doping_per_cm3": [1e+18, 1e+19, 1e+20, 1e+21], "seebeck_coefficient_microvolt_per_K": {"300 K": [-579, -381, -190, -31], "600 K": [-645, -446, -248, -61], "900 K": [-677, -479, -280, -85]}, "seebeck_coefficient_with_scattering_by_density_of_states_microvolt_per_K": {"300 K": [-542, -346, -172, -26], "600 K": [-634, -436, -242, -54], "900 K": [-671, -473, -275, -80]}, "seebeck_coefficient_by_axis_microvolt_per_K": {"best conducting": {"300 K": [-578, -381, -189, -30], "600 K": [-643, -444, -247, -62], "900 K": [-676, -478, -279, -88]}, "second": {"300 K": [-604, -406, -212, -32], "600 K": [-663, -465, -265, -57], "900 K": [-686, -488, -288, -76]}, "third": {"300 K": [-512, -314, -118, -24], "600 K": [-574, -376, -181, -55], "900 K": [-617, -424, -230, -101]}}, "conductivity_over_relaxation_time_1e18_per_ohm_m_s": {"300 K": [0.026, 0.26, 2.6, 26], "600 K": [0.026, 0.26, 2.6, 25], "900 K": [0.026, 0.26, 2.6, 24]}, "conductivity_over_relaxation_time_by_axis_1e18_per_ohm_m_s": {"best conducting": {"300 K": [0.061, 0.61, 6.1, 57], "600 K": [0.06, 0.6, 6.0, 56], "900 K": [0.059, 0.59, 5.9, 55]}, "second": {"300 K": [0.013, 0.13, 1.4, 19], "600 K": [0.016, 0.16, 1.6, 18], "900 K": [0.016, 0.17, 1.7, 17]}, "third": {"300 K": [0.0046, 0.045, 0.34, 0.95], "600 K": [0.0026, 0.026, 0.22, 1.0], "900 K": [0.0019, 0.019, 0.17, 1.1]}}, "undoped_seebeck_coefficient_microvolt_per_K": {"900 K": -9}, "undoped_seebeck_coefficient_with_scattering_by_density_of_states_microvolt_per_K": {"900 K": 18}, "undoped_seebeck_coefficient_by_axis_microvolt_per_K": {"best conducting": {"900 K": -588}, "second": {"900 K": 982}, "third": {"900 K": -633}}, "undoped_conductivity_over_relaxation_time_1e18_per_ohm_m_s": {"900 K": 0.00053}, "undoped_conductivity_over_relaxation_time_by_axis_1e18_per_ohm_m_s": {"best conducting": {"900 K": 0.00079}, "second": {"900 K": 0.00059}, "third": {"900 K": 0.00021}}, "undoped_carriers_of_each_sign_per_cm3": {"900 K": 1e+16}, "fermi_level_above_the_conduction_band_bottom_eV": {"300 K": [-0.11, -0.05, 0.02, 0.23], "600 K": [-0.27, -0.15, -0.02, 0.22], "900 K": [-0.44, -0.26, -0.08, 0.22]}, "conductivity_mass_in_electron_masses": {"300 K": [1.1, 1.1, 1.1, 1.1], "600 K": [1.1, 1.1, 1.1, 1.1], "900 K": [1.1, 1.1, 1.1, 1.2]}, "seebeck_mass_in_electron_masses": {"300 K": [1.9, 1.9, 1.9, 1.0], "600 K": [1.6, 1.6, 1.6, 1.0], "900 K": [1.4, 1.4, 1.3, 1.0]}, "highest_power_factor_over_relaxation_time_1e10_W_per_m_K2_s": {"300 K": 9.9, "600 K": 19, "900 K": 26}, "doping_at_that_power_factor_per_cm3": {"300 K": 2e+20, "600 K": 3e+20, "900 K": 3e+20}, "seebeck_coefficient_at_that_power_factor_microvolt_per_K": {"300 K": -157, "600 K": -170, "900 K": -174}, "gap_of_these_bands_eV": 1.57}, "ground_state": {"method": "r²SCAN", "program": "our DFT code", "energy_above_hull_meV_per_atom": 0, "magnetic_order_without_4f_moments": "none"}, "notes_on_the_results": {"notes": ["The bands have a gap of 1.57 eV, against a gap of 1.57 eV without spin–orbit coupling. The 4f electrons of Sm are held in the core. That leaves out their moments, which would scatter the carriers, and their levels, which may lie in the gap and trap them.", "Within 0.3 eV of their bottom, the conduction bands have minima at the zone-boundary point k = (1, 0, 0) (one valley). Here k is in the reciprocal axes of the conventional cell. Valleys with a barrier of under 15 meV between them count as one.", "The undoped values hang on the gap, and the coefficient above all on the assumption that electrons and holes have the same relaxation time. At 900 K the two sets disagree even in its sign, so the bands alone don't settle it. At 900 K they hold only for a perfect crystal, since a real one's defects can outnumber so few carriers. At 300 and 600 K the gap is too wide for the sums to give them.", "The values without an axis are for grains of all orientations side by side. In so low a symmetry the axes are the conductivity's principal ones, which are found anew at each doping and temperature. It can conduct under 5% as well along the third as it does at best, so the coefficient there is of little use.", "The remaining notes are on the crystal's structure and ground state.", "Learned potentials relaxed some other structures of this formula and put them higher, and DFT didn't calculate them, so one may still be lower."]}, "run_times": {"this_property": ["VASP, r²SCAN single point, 2 runs (9 atoms): 59 s (24 k-points, light settings) and 2.7 min (108 k-points) on 4 vCPUs (AMD EPYC).", "VASP, r²SCAN single point with band energies (9 atoms, 48 k-points, bands at 169 k-points): 7.2 min on 4 vCPUs (AMD EPYC).", "VASP, r²SCAN+SOC single point with band energies, 3 runs (9 atoms, 48 k-points): from 9.8 min (bands at 55 k-points) to 25 min (bands at 232 k-points) on 16 vCPUs (AMD EPYC), summing to 53 min.", "BoltzTraP2, band interpolation and Boltzmann transport (9 atoms, 7 bands, 409 irreducible k-points): 6 s on 4 vCPUs (AMD EPYC).", "BoltzTraP2, band interpolation and search for valleys (9 atoms, 7 bands, 409 irreducible k-points): 4 s on 4 vCPUs (AMD EPYC).", "Together these used 15 vCPU-hours."]}}